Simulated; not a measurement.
{"material": "amorphous Zr₇₀Si₃₀ oxide", "nominal_atomic_percent": {"O": 66.67, "Si": 10.0, "Zr": 23.33}, "how_its_cells_were_made": "The learned potential PET-MAD-S 1.6 cooled 6 melts of about 100 atoms (starting temperature 3900 to 4300 K) at 85 to 94 K/ps, with its pressure corrected to DFT's, to 45% of their starting temperature, and then to 300 K in a few ps. VASP, in r²SCAN+rVV10 without spin, then relaxed each glass's atoms and volume at 0 K. Springs kept the hot anions from pairing. So fast a quench leaves more disorder than a real glass has, and the composition may really crystallise or unmix.", "cell": "Number 3 of 6. One cell's values scatter about the glass's.", "atoms_in_the_cell": {"O": 68, "Si": 10, "Zr": 24}, "structure": {"method": "A learned potential's quench, last relaxed in r²SCAN+rVV10 by our DFT code.", "cubic_cell_side_angstrom": 11.047, "positions_angstrom": {"O": [[3.23, 7.36, 6.23], [6.71, 0.55, 6.65], [2.06, 5.4, 7.94], [4.69, 4.2, 8.43], [2.65, 4.85, 3.12], [7.59, 0.06, 0.89], [0.75, 5.03, 5.3], [0.14, 1.39, 5.77], [9.03, 9.99, 4.07], [7.53, 5.54, 8.5], [1.55, 8.86, 0.32], [7.55, 2.67, 7.92], [10.7, 9.79, 1.63], [9.35, 10.64, 6.74], [1.54, 2.9, 4.4], [3.41, 9.48, 4.88], [7.91, 2.57, 1.75], [10.57, 7.35, 3.68], [2.53, 2.7, 9.22], [3.03, 0.14, 10.51], [6.27, 8.94, 1.22], [9.93, 4.16, 6.95], [9.1, 10.69, 9.51], [2.78, 8.23, 9.04], [4.21, 10.53, 2.6], [3.38, 4.47, 5.58], [4.65, 1.62, 8.04], [4.91, 6.68, 8.91], [8.56, 2.21, 5.52], [2.89, 1.87, 1.96], [4.01, 7.78, 0.27], [0.45, 2.03, 1.13], [10.88, 8.83, 9.81], [2.0, 6.4, 1.12], [7.8, 6.66, 2.49], [9.18, 4.95, 0.71], [6.44, 0.31, 9.63], [9.35, 2.22, 10.47], [5.61, 3.75, 3.12], [4.84, 2.81, 10.5], [0.26, 4.59, 2.13], [0.55, 10.44, 7.76], [6.3, 9.28, 4.1], [6.94, 6.65, 10.84], [9.05, 4.24, 3.68], [2.51, 3.94, 0.66], [2.65, 8.4, 2.61], [1.6, 10.66, 3.28], [6.21, 2.99, 5.55], [5.95, 9.11, 6.77], [8.18, 8.22, 9.02], [5.56, 1.54, 1.51], [8.92, 8.61, 0.29], [0.26, 7.74, 7.3], [0.51, 0.6, 10.16], [5.39, 9.1, 9.46], [4.9, 7.0, 3.36], [7.0, 0.76, 3.91], [5.69, 6.46, 6.23], [10.28, 2.07, 3.28], [7.32, 3.69, 10.28], [10.12, 5.62, 9.1], [10.56, 7.09, 0.87], [0.72, 9.48, 5.32], [5.13, 5.16, 0.85], [10.25, 1.62, 8.19], [8.42, 8.19, 6.48], [3.21, 10.3, 7.73]], "Si": [[2.56, 7.88, 1.08], [10.03, 0.94, 9.68], [10.65, 0.55, 6.99], [7.18, 2.12, 6.47], [3.0, 9.82, 3.33], [4.12, 2.77, 8.98], [1.79, 4.94, 1.7], [2.12, 4.4, 4.61], [10.64, 8.71, 0.43], [4.24, 7.96, 9.67]], "Zr": [[5.22, 10.78, 8.03], [5.89, 5.02, 10.03], [8.82, 3.89, 8.73], [6.96, 7.36, 7.54], [6.18, 10.7, 2.43], [4.43, 3.3, 1.68], [9.66, 6.01, 2.62], [0.28, 5.73, 7.37], [1.18, 1.53, 2.99], [10.36, 3.19, 5.1], [7.61, 10.14, 5.39], [1.79, 10.02, 9.56], [9.78, 3.1, 1.47], [10.76, 9.3, 3.6], [2.09, 1.85, 10.99], [7.32, 9.61, 10.58], [6.03, 6.95, 1.73], [9.8, 9.02, 7.97], [6.88, 1.78, 11.04], [2.07, 8.99, 6.57], [4.94, 7.98, 5.02], [8.98, 6.61, 10.57], [7.24, 2.83, 3.76], [3.87, 5.59, 7.1]]}}, "density": {"method": "The volume that VASP's r²SCAN+rVV10 gave after the learned potential's quench.", "known_error": "It was 4% from the measured density (root mean square) in 45 oxide glasses and dense films.", "g_per_cm3": 4.38}, "thermal_conductivity": {"method": "Calculated by the harmonic theory of Allen and Feldman, in r²SCAN+rVV10 without spin, by our plane-wave PAW DFT code. That relaxed the cell's atoms again at its volume, to 0.003 eV/Å, and found its force constants by perturbation theory, at 500 eV and Γ. They were interpolated to 4×4×4 wavevectors, with the long-ranged forces of the Born charges. A mode's diffusivity sums its couplings to the others by the heat flux, and we gave that sum's delta function a Gaussian's standard deviation of 1.2 meV, which is four spacings of the lower half of the modes. The modes have Bose–Einstein statistics, and the structure is frozen at every temperature. Anharmonicity, the long free paths of sound waves, any electrons' heat and a film's interfaces are left out.", "known_error": "It usually reads low, and it failed its check on films. For about 55 bulk oxide glasses at room temperature, it gave a median 0.8 of the measured value, and 0.65 to 1.1 for eight in ten. About a quarter of those were measured as diffusivities, which we multiplied by our own heat capacities. For 19 oxide and nitride films the median was 0.8 too, but that range was 0.5 to 1.6, and it predicted the changes between one laboratory's films no better than assuming none. In–Zn and In–Ga–Zn oxides read 0.45 to 0.75, and no oxide of Hf or Zr could be checked. Other temperatures are nearly unchecked, and the cold values can be much lower still, as Si₃N₄'s was at 100 K.", "at_300_k_w_per_m_k": 0.833, "along_x_y_and_z_at_300_k_w_per_m_k": [0.807, 0.834, 0.858], "by_temperature_w_per_m_k": {"100 K": 0.41, "150 K": 0.574, "200 K": 0.691, "250 K": 0.774, "300 K": 0.833, "400 K": 0.908, "500 K": 0.952, "600 K": 0.978}}, "dielectric_response": {"method": "Perturbation theory in r²SCAN+rVV10 by our DFT code, on a shifted 2×2×2 mesh, with the ions' part from the harmonic modes at Γ. One soft mode can dominate that part in a cell.", "known_error": "These weren't themselves checked against measurements. In 356 oxide cells both constants were a median 2% above those of a method in VASP, whose static constant erred by about 25% against measured oxides. That one was 1.6 to 1.8 times too high for five of nine films with much La or Zr, and only 0.4 to 0.6 of the four highest measured constants, those of Nb₂O₅, SrTa₂O₆, LaLuO₃ and a bismuth borate.", "electronic_dielectric_constant": 3.78, "static_dielectric_constant": 15.4, "mean_born_charges_e": {"O": -2.27, "Si": 3.56, "Zr": 4.95}}, "run_times": ["r²SCAN+rVV10 relaxation, perturbation theory with a field and Allen–Feldman sums in our DFT code (102 atoms): 584 s on 16 vCPUs (AMD EPYC)."]}